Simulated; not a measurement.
{"formula": "FrCuPaSe3", "space_group": "Cmcm", "property": "electric field gradients and quadrupole couplings", "method": {"name": "r²SCAN+rVV10", "program": "dft", "known_error": "In our tests on 74 crystals, none a known magnet or with a U, 83 quadrupole couplings lay typically 10% from the measured ones, but small ones can be far off, and in four salts with nearly degenerate d orbitals Fe's Mössbauer splittings were mostly 1.6 to 3 times too large."}, "notes": ["The gradients are for atoms at rest. Vzz is the tensor's principal value of largest size. A coupling is the size of eQVzz/h, for the isotope's tabulated quadrupole moment Q (Stone, IAEA, INDC(NDS)-0833, 2021). A site's number counts its element's sites in the structure's order.", "Spin–orbit coupling is left out, which can move the gradients at and beside Pa. In our tests it moved some heavy elements' by next to nothing, and Bi's in Bi₂Se₃ by over half.", "We haven't compared a gradient at Fr with measurement, so the known error doesn't cover it.", "The gradients are those of the magnetic state, whose order, uneven filling of the orbitals or slight distortion can give a site a gradient or an asymmetry that the structure's symmetry forbids. Where it makes a site's atoms differ, the largest is given. An NQR line leaves out the hyperfine field of that order, which would split it.", "The remaining notes are on the crystal's structure and ground state.", "Nearly all the compounds of Fr from which the hull is built are copies of like elements' compounds, so a missing competing phase is likelier than usual.", "Few compounds of Pa have been made, so a missing competing phase is likelier than usual.", "A partly filled 5f shell has several states in r²SCAN, and a calculation can end in one that is up to 0.1 eV per atom above the lowest, with another gap and another ranking of the magnetic orders.", "r²SCAN puts the filled 5f levels of protactinium too high and the empty ones too low, so the real gap may be much wider than r²SCAN's.", "With spin–orbit coupling a gap in r²SCAN+rVV10 is usually too narrow, so it needn't be nearer the real one than the gap without.", "r²SCAN+rVV10 can choose the wrong magnetic order, or give one to a crystal that really has none."], "caution": "Some of these results are doubtful; see the notes after them.", "structure": {"cell": {"a": 4.169, "b": 16.046, "c": 10.808}, "sites": [["Fr", "4c", 0, 0.2589, 0.25], ["Cu", "4c", 0, 0.5336, 0.25], ["Pa", "4a", 0, 0, 0], ["Se", "4c", 0, 0.9458, 0.25], ["Se", "8f", 0, 0.3836, 0.5604]], "relaxed_in": "r²SCAN+rVV10", "starting_structure": "a guess, made by putting other elements into another crystal's structure, with its cell estimated from like compounds, by learned potentials and a fit to DFT's volumes"}, "values": {"sites": {"Fr": {"Vzz_1e21_V_per_m2": 15.3, "asymmetry": 0.8}, "Cu": {"Vzz_1e21_V_per_m2": -0.33, "asymmetry": 0.93, "Vzz_axis": "along a", "isotope": "63Cu", "quadrupole_coupling_size_MHz": 1.74, "highest_NQR_line_MHz": 0.987}, "Pa": {"Vzz_1e21_V_per_m2": null}, "Se1": {"Vzz_1e21_V_per_m2": 10.1, "asymmetry": 0.71}, "Se2": {"Vzz_1e21_V_per_m2": 10.8, "asymmetry": 0.06}}}, "ground_state": {"method": "r²SCAN+rVV10", "program": "dft", "energy_above_hull_meV_per_atom": 0, "magnetic_order": "antiferromagnetic"}, "notes_on_the_results": {"notes": ["In 10²¹ V/m², Vzz comes out as +7.16 (asymmetry 0.90) at Pa. That isn't given as a value, since the f shell may be partly filled, and this calculation can't be relied on for which of its orbitals are filled.", "By Löwdin's projections, Cu's d orbitals hold 9.78 electrons, and dxy + dx²−y² − (dxz + dyz)/2 − dz² is −0.03, with z along the axis of Vzz. These counts move charge from anions to cations, so they compare only between sites with like neighbours, and to about 0.03 electron. A positive imbalance makes Vzz more positive, but uneven p orbitals, which aren't counted, often outweigh it.", "Where the asymmetry is near 1, Vzz's sign and axis say little.", "The remaining notes are on the crystal's structure and ground state.", "The ground state's moments on protactinium are the spins alone, without the orbital moments that spin–orbit coupling brings. The real moments on protactinium, and their order, may be quite different, or they may vanish.", "The ground state's band edges weren't searched for again with spin–orbit coupling, so its gap with that may be too wide."]}, "run_times": {"this_property": ["r²SCAN+rVV10 single point with electric field gradients (24 atoms, 60 k-points, spin-polarised): 10 min on 32 vCPUs (Intel Xeon).", "r²SCAN+rVV10 single point (24 atoms, 60 k-points, spin-polarised): 10 min on 32 vCPUs (Intel Xeon).", "Together these used 11 vCPU-hours."]}}